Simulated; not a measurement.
{"material": "amorphous Ta₅₄Lu₃₅Al₁₁ oxide", "nominal_atomic_percent": {"Al": 3.62, "Lu": 11.51, "O": 67.11, "Ta": 17.76}, "how_its_cells_were_made": "The learned potential PET-MAD-S 1.6 cooled 6 melts of about 101 atoms (starting temperature 4200 to 4500 K) at 93 to 99 K/ps, with its pressure corrected to DFT's, to 45% of their starting temperature, and then to 300 K in a few ps. VASP, in r²SCAN+rVV10 without spin, then relaxed each glass's atoms and volume at 0 K. Springs kept the hot anions from pairing. So fast a quench leaves more disorder than a real glass has, and the composition may really crystallise or unmix.", "cell": "Number 5 of 6. One cell's values scatter about the glass's.", "atoms_in_the_cell": {"Al": 3, "Lu": 11, "O": 66, "Ta": 18}, "structure": {"method": "A learned potential's quench, last relaxed in r²SCAN+rVV10 by our DFT code.", "cubic_cell_side_angstrom": 10.811, "positions_angstrom": {"Al": [[8.38, 1.58, 8.48], [0.51, 10.67, 4.4], [6.23, 6.87, 4.9]], "Lu": [[8.68, 1.21, 5.3], [3.91, 9.45, 1.77], [3.93, 6.04, 6.53], [7.29, 3.18, 2.38], [1.32, 4.42, 10.8], [5.7, 0.35, 7.49], [9.43, 5.37, 4.88], [0.25, 8.94, 7.05], [3.6, 3.36, 8.41], [4.53, 2.1, 4.61], [1.86, 6.73, 3.16]], "O": [[10.63, 9.44, 3.15], [3.68, 3.91, 6.1], [7.9, 7.28, 4.9], [1.83, 8.43, 1.72], [3.51, 4.03, 10.64], [1.66, 2.81, 1.49], [9.75, 2.15, 7.03], [7.38, 5.89, 0.83], [5.79, 6.47, 3.25], [7.94, 10.09, 4.07], [6.35, 6.61, 9.42], [4.88, 7.68, 0.8], [10.33, 7.56, 5.5], [8.48, 5.45, 6.94], [5.97, 5.37, 5.8], [1.76, 10.04, 5.43], [7.73, 0.7, 7.06], [3.59, 10.42, 8.07], [0.23, 6.87, 8.14], [0.8, 0.2, 7.92], [3.26, 8.49, 3.81], [8.4, 4.95, 2.97], [7.68, 3.27, 8.38], [4.61, 0.36, 3.09], [4.99, 7.81, 5.7], [2.47, 2.72, 4.06], [9.35, 9.01, 8.51], [5.05, 10.18, 10.67], [9.77, 7.36, 0.15], [5.74, 2.45, 6.4], [2.32, 10.54, 0.38], [9.94, 10.04, 5.48], [1.37, 8.97, 9.18], [8.13, 3.49, 5.29], [9.82, 1.66, 9.54], [0.13, 4.72, 6.37], [5.95, 9.09, 2.58], [2.56, 7.95, 6.83], [7.26, 8.69, 0.04], [4.91, 1.76, 9.02], [1.26, 0.54, 2.76], [2.35, 5.76, 5.05], [6.78, 1.68, 4.06], [6.97, 0.99, 1.49], [10.78, 1.54, 4.59], [1.67, 6.48, 10.6], [5.59, 4.52, 8.32], [0.36, 4.16, 3.92], [6.63, 3.38, 0.2], [7.28, 0.73, 9.59], [2.73, 5.15, 2.12], [2.05, 1.86, 9.4], [6.15, 9.18, 8.15], [5.06, 3.44, 2.88], [4.3, 1.81, 0.92], [8.81, 5.22, 9.54], [1.75, 2.77, 6.99], [9.44, 2.38, 2.4], [2.74, 5.46, 8.23], [10.46, 4.78, 1.18], [8.3, 7.86, 2.4], [4.59, 10.72, 5.65], [10.13, 10.19, 0.4], [10.39, 6.76, 3.14], [0.3, 4.0, 8.95], [3.85, 7.84, 9.21]], "Ta": [[2.25, 10.73, 9.21], [3.47, 9.15, 5.56], [0.31, 2.06, 8.26], [1.82, 3.93, 5.45], [6.98, 4.76, 9.72], [0.37, 2.52, 2.95], [10.04, 5.32, 8.0], [3.55, 3.46, 1.65], [9.24, 8.5, 4.25], [6.49, 0.07, 3.04], [0.83, 9.97, 1.51], [5.74, 1.17, 10.63], [6.89, 3.91, 6.66], [5.63, 8.33, 9.65], [9.05, 8.91, 10.28], [2.12, 7.14, 8.99], [6.47, 7.36, 1.8], [9.29, 6.08, 1.68]]}}, "density": {"method": "The volume that VASP's r²SCAN+rVV10 gave after the learned potential's quench.", "known_error": "It was 4% from the measured density (root mean square) in 45 oxide glasses and dense films.", "g_per_cm3": 8.3}, "thermal_conductivity": {"method": "Calculated by the harmonic theory of Allen and Feldman, in r²SCAN+rVV10 without spin, by our plane-wave PAW DFT code. That relaxed the cell's atoms again at its volume, to 0.003 eV/Å, and found its force constants by perturbation theory, at 500 eV and Γ. They were interpolated to 4×4×4 wavevectors, with the long-ranged forces of the Born charges. A mode's diffusivity sums its couplings to the others by the heat flux, and we gave that sum's delta function a Gaussian's standard deviation of 1.1 meV, which is four spacings of the lower half of the modes. The modes have Bose–Einstein statistics, and the structure is frozen at every temperature. Anharmonicity, the long free paths of sound waves, any electrons' heat and a film's interfaces are left out.", "known_error": "It usually reads low, and it failed its check on films. For about 55 bulk oxide glasses at room temperature, it gave a median 0.8 of the measured value, and 0.65 to 1.1 for eight in ten. About a quarter of those were measured as diffusivities, which we multiplied by our own heat capacities. For 19 oxide and nitride films the median was 0.8 too, but that range was 0.5 to 1.6, and it predicted the changes between one laboratory's films no better than assuming none. In–Zn and In–Ga–Zn oxides read 0.45 to 0.75, and no oxide of Hf or Zr could be checked. Other temperatures are nearly unchecked, and the cold values can be much lower still, as Si₃N₄'s was at 100 K.", "at_300_k_w_per_m_k": 0.71, "along_x_y_and_z_at_300_k_w_per_m_k": [0.764, 0.699, 0.668], "by_temperature_w_per_m_k": {"100 K": 0.361, "150 K": 0.489, "200 K": 0.585, "250 K": 0.657, "300 K": 0.71, "400 K": 0.779, "500 K": 0.818, "600 K": 0.842}}, "dielectric_response": {"method": "Perturbation theory in r²SCAN+rVV10 by our DFT code, on a shifted 2×2×2 mesh, with the ions' part from the harmonic modes at Γ. One soft mode can dominate that part in a cell.", "known_error": "These weren't themselves checked against measurements. In 356 oxide cells both constants were a median 2% above those of a method in VASP, whose static constant erred by about 25% against measured oxides. That one was 1.6 to 1.8 times too high for five of nine films with much La or Zr, and only 0.4 to 0.6 of the four highest measured constants, those of Nb₂O₅, SrTa₂O₆, LaLuO₃ and a bismuth borate.", "electronic_dielectric_constant": 4.14, "static_dielectric_constant": 17.0, "mean_born_charges_e": {"Al": 3.02, "Lu": 3.96, "O": -2.35, "Ta": 5.7}}, "run_times": ["r²SCAN+rVV10 relaxation, perturbation theory with a field and Allen–Feldman sums in our DFT code (98 atoms): 669 s on 16 vCPUs (AMD EPYC)."]}